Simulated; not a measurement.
{"series": "Loss of Et from SnEtₙ as a radical, in the gas", "what_changes": "the number of ligands, n", "about": "These values are gathered from the members' own records, and the series may have further members that aren't given here. A pair of members is compared in the methods that have both. The methods disagree on it if two put it in opposite orders, each by more than any stated margin, and it's otherwise too close to tell if one is within that margin. Signs are counted likewise. A percentage is null where the mean size is within the margin. Agreement between methods doesn't show that they're right.", "quantities": [{"quantity": "the reaction's enthalpy at 298 K, in kJ/mol", "methods_and_checks": ["Single points, in Gaussian bases, on PBE0-D3(BJ) structures, with shared vibrational and spin–orbit terms. CCSD(T) is in a triple-zeta basis, with MP2's correction to quadruple zeta. A member may never have been made. The check that follows covers only the members that are marked as within it. On 36 measured main-group bond enthalpies (nearly all to H, halogens or alkyls, and none of them to Ga or In), ωB97M-V is off by a mean of 10 kJ/mol (3.1%), and passes the marks that were set beforehand."], "members": [{"member": "SnEt4", "note": "It's within the check.", "ωB97M-V": 271.3, "PBE0-D3(BJ)": 259.3, "r²SCAN-D4": 238.4, "ωB97M(2)": 277.1, "CCSD(T)": 274.8}, {"member": "SnEt3", "note": "It's within the check.", "ωB97M-V": 153.5, "PBE0-D3(BJ)": 152.8, "r²SCAN-D4": 145.9, "ωB97M(2)": 156.2, "CCSD(T)": 149.9}, {"member": "SnEt2", "note": "It's within the check.", "ωB97M-V": 211.4, "PBE0-D3(BJ)": 204.3, "r²SCAN-D4": 190.4, "ωB97M(2)": 216.8, "CCSD(T)": 213.3}, {"member": "SnEt", "note": "It's within the check. Sn has a degenerate ground state, whose spin–orbit lowering (about 31 kJ/mol to first order) is treated only roughly, and may be missed in part or wholly. Every method shares that error.", "ωB97M-V": 174.2, "PBE0-D3(BJ)": 170.7, "r²SCAN-D4": 158.8, "ωB97M(2)": 177.7, "CCSD(T)": 173.5}], "agreement": {"margin": 4.0, "all methods": {"on_each_member's_sign": {"agree": 4, "disagree": 0}, "on_each_pair's_order": {"agree": 6, "disagree": 0}}, "PBE0-D3(BJ) against ωB97M-V": {"on_each_member's_sign": {"agree": 4, "disagree": 0}, "on_each_pair's_order": {"agree": 6, "disagree": 0}, "mean_difference": -5.82, "mean_absolute_difference_as_percent_of_the_mean_size": 2.9, "mean_absolute_difference_in_changes_between_members_as_percent_of_their_mean_size": 9.6}, "r²SCAN-D4 against ωB97M-V": {"on_each_member's_sign": {"agree": 4, "disagree": 0}, "on_each_pair's_order": {"agree": 6, "disagree": 0}, "mean_difference": -19.2, "mean_absolute_difference_as_percent_of_the_mean_size": 9.5, "mean_absolute_difference_in_changes_between_members_as_percent_of_their_mean_size": 20.9}, "ωB97M(2) against ωB97M-V": {"on_each_member's_sign": {"agree": 4, "disagree": 0}, "on_each_pair's_order": {"agree": 6, "disagree": 0}, "mean_difference": 4.35, "mean_absolute_difference_as_percent_of_the_mean_size": 2.1, "mean_absolute_difference_in_changes_between_members_as_percent_of_their_mean_size": 2.9}, "CCSD(T) against ωB97M-V": {"on_each_member's_sign": {"agree": 4, "disagree": 0}, "on_each_pair's_order": {"agree": 6, "disagree": 0}, "mean_difference": 0.275, "mean_absolute_difference_as_percent_of_the_mean_size": 1.2, "mean_absolute_difference_in_changes_between_members_as_percent_of_their_mean_size": 6.1}}}, {"quantity": "the length of the bond that breaks, in Å", "methods_and_checks": ["Relaxed in PBE0-D3(BJ), in the DFT code. On 33 measured gas-phase bond lengths, PBE0-D3(BJ) is off by a mean of 0.009 Å (0.5%), and passes the marks that were set beforehand."], "members": [{"member": "SnEt4", "PBE0-D3(BJ)": 2.162}, {"member": "SnEt3", "PBE0-D3(BJ)": 2.183}, {"member": "SnEt2", "PBE0-D3(BJ)": 2.199}, {"member": "SnEt", "PBE0-D3(BJ)": 2.199}]}]}